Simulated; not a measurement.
{"formula": "ThSi", "space_group": "Pnma", "property": "surface energy and work function", "of": {"face": "(1 0 1)", "terminations": ["Th, with Th at 0.54 Å beneath it as cut", "Th, with Si at 0.15 Å beneath it as cut"]}, "method": {"name": "r²SCAN on a slab", "program": "dft", "known_error": "In our r²SCAN tests, work functions were 0.2 eV too low on average and up to 0.7 (37 faces of 16 crystals), and five elements' mean surface energies within 21% of measurement; compounds' are untested."}, "notes": ["The surface stress is rough: in our test on one face of a metal, it went from 0.8 to 1.9 N/m with the mesh and the thickness.", "The cut breaks 21.9 Th–Si (3.06 to 3.22 Å) and 14.6 Th–Th (3.78 to 3.83 Å) bonds per nm², for the two new faces together.", "The slab's two sides differ, so its energy and stress are their means, and any pair of numbers is in the order of the terminations.", "The slab is bare and stoichiometric. A learned potential (PET-OMat) chose its cut and starting positions, from which r²SCAN relaxed it, with its middle held. A reconstruction may have been missed, and no other thickness was tried.", "The values leave out spin–orbit coupling."], "caution": "The crystal's structure or ground state is in some doubt; see the notes after the results.", "structure": {"cell": {"a": 7.99, "b": 4.127, "c": 5.917}, "sites": [["Th", "4c", 0.18, 0.25, 0.1236], ["Si", "4c", 0.0379, 0.25, 0.6262]], "relaxed_in": "r²SCAN", "starting_structure": "a measured one from the Crystallography Open Database", "slab": {"atoms": 24, "thickness_A": 14.3, "surface_cell": {"a": 4.13, "b": 9.94, "gamma": 90.0}}}, "values": {"mean_surface_energy_J_per_m2": 1.39, "work_function_eV": [2.88, 3.45], "mean_tensile_surface_stress_averaged_over_directions_N_per_m": 1.7, "outer_atoms_move_out_from_slab_middle_A": [{"Th": -0.23}, {"Th": -0.07}]}, "ground_state": {"method": "r²SCAN", "program": "dft", "energy_above_hull_meV_per_atom": 0, "magnetic_order": "none"}, "notes_on_the_results": {"notes": ["Another cut of this face gives 1.47 J/m², as the mean of its two sides.", "Another cut of this face gives 1.54 J/m².", "The remaining notes are on the crystal's structure and ground state.", "Only estimates put some other structures of this formula higher, so one may still be lower. They rest partly on a stored DFT result in the DFT code's r²SCAN, and partly on a structure that a learned potential relaxed, and DFT didn't."]}, "run_times": {"this_property": ["The learned potential PET-OMat, first guess at the structure, which DFT may not use (8 atoms): 9 s on 4 vCPUs (AMD EPYC).", "The learned potential PET-OMat, screening and relaxations of candidate slabs, 3 runs (at most 112 atoms): from 27 s (1 face) to 79 s (13 faces) on 16 vCPUs (Intel Xeon), summing to 2.4 min.", "r²SCAN relaxation in a fixed cell (24 atoms, 45 k-points, cell with vacuum, 5 steps): 69 s on 4 vCPUs (AMD EPYC).", "r²SCAN single point, 2 runs: 19 s (8 atoms, 1,078 k-points) and 2.3 min (24 atoms, 98 k-points, cell with vacuum) on 4 vCPUs.", "r²SCAN relaxation in a fixed cell, 4 runs (cell with vacuum): from 27 s (16 atoms, 63 k-points, 5 steps) to 2.1 min (48 atoms, 18 k-points, 6 steps) on 16 vCPUs (AMD EPYC), summing to 3.7 min.", "r²SCAN single point, 7 runs: from 9 s (8 atoms, 1,260 k-points) to 1.8 min (48 atoms, 42 k-points, cell with vacuum) on 16 vCPUs (AMD EPYC), summing to 4.7 min.", "Together these used 3.1 vCPU-hours.", "These runs were for 5 cuts of its faces together."]}}